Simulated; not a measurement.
{"material": "amorphous SiO₂/largely crystalline HfO₂ with an oxide layer of 75% Ce and 25% Lu", "family": "dipole layers between amorphous silica and largely crystalline hafnia", "design": {"dopant": "Lu", "codopant": "Ce", "share": 75}, "added_cations_1e14_per_cm2": {"Ce": 5.44, "Lu": 1.81}, "method": "Learned potentials made this structure. NEP89 quenched the two films, and PET-MAD relaxed them, and then, with every mass set to 25 u, melted the middle of the stack at 5000 K, held it at 3200 K for 4.5 ps, cooled it to 1400 K in 9 ps and then to 100 K, and relaxed it. r²SCAN at 500 eV (PAW, Γ point, dipole correction) then relaxed it for up to 12 steps, towards 0.12 eV/Å. Atoms tagged 0 stayed where the potentials put them, and those tagged 2 moved as one body. The undoped stacks' and crystalline oxides' values were calculated beforehand in the DFT code, with the same PAW files. A threshold shift is the vacuum step of a blank, which is the same stack with a layer of HfO₂, less this stack's.", "check_against_measurements": "This method missed its check: for six elements, differences between mean shifts were 0.32 V off, where 0.25 was allowed and predicting no change gives 0.44. That supports a large change's direction, and not its size. The other quantities are unchecked. No measured shift was compared for Ce. No measured shift was compared for Lu.", "limits": "There is no silicon channel, gate metal or fixed charge, and the layer was put at the interface by hand. The potentials have no explicit long-range electrostatics. PET-MAD's energies favour large dipoles more than r²SCAN's do, so it probably exaggerates differences between layers. The slab's free faces can set its gap. The melt's height is fixed by an assumed volume for each oxide, which the added thickness mostly repeats.", "note": "This is one small glass. Its step scatters from glass to glass by 0.6 to 1.2 V, depending on the layer, so only the mean of many is a prediction. A state's shares are as the DFT code divides it among the atoms, and another division would give other shares.", "zero_of_the_shifts": "The blank only adds HfO₂ to HfO₂, which should shift nothing, yet its vacuum step lies 0.26 ± 0.05 V from that of the stack with no layer, for an unknown cause. So the zero of these shifts is unsure by about that much, and those from the blank were mostly more negative than the measured ones.", "threshold_shift_of_all_cells_V": {"mean": -0.427, "standard_error": 0.062, "cells": 127, "mean_from_the_stack_with_no_layer": -0.159}, "r2SCAN": {"vacuum_step_hafnia_less_silica_eV": -1.461, "slab_gap_eV": 1.302, "highest_filled_state_shares": {"O": 0.84, "Si": 0.01, "Hf": 0.02, "Lu": 0.0, "Ce": 0.13}, "lowest_empty_state_shares": {"O": 0.04, "Si": 0.0, "Hf": 0.0, "Lu": 0.0, "Ce": 0.96}, "threshold_shift_V": -0.083, "largest_force_left_eV_per_angstrom": 0.083, "dopants": {"Ce": {"effective_coordination_number": 4.56, "oxygen_bond_angstrom": 2.21, "share_of_its_oxygens_on_Si": 0.56, "share_of_its_oxygens_on_Hf": 0.4}, "Lu": {"effective_coordination_number": 5.68, "oxygen_bond_angstrom": 2.239, "share_of_its_oxygens_on_Si": 0.54, "share_of_its_oxygens_on_Hf": 0.46}}, "Si_O_Si_bridges": 38, "oxygens_on_one_Si": 20, "O_O_bonds": 0}, "structure_from_the_learned_potentials": {"cell_angstrom": [10.5, 10.5, 29.0], "elements": "O Si Si Si O O O Si O O O O O O O Si O O Si Si O O Si O O Si O O Si O Si O Si O Si O O O Si O O O O O Si Si O O O Si O O O O Si O O Si O O O O O Si O Si O Si Si Si O O O O O Hf O Hf O O Hf Hf Hf Hf Hf O O O Hf O O O O Hf O Hf O O O O O O O O O O O O O Hf O Hf Hf O Hf Hf O O O O Hf Hf O O O Hf O O Hf O Hf Hf Hf O O O Hf O O O O Hf O O O O Lu O Ce O O O O O Ce O O Lu Ce Ce Ce O O Ce O O O", "tags": "11101010011010101100010010001110100001111110111101101010100001010011101011112111111121212122222122121222122212212221111121112221112222112212212111111111111111111111111", "positions_angstrom": [[1.21, 7.273, 12.95], [5.656, 9.647, 9.824], [2.579, 6.509, 12.69], [6.634, 8.382, 7.305], [9.94, 0.265, 11.952], [3.826, 2.789, 8.62], [8.028, 4.472, 11.843], [9.465, 2.589, 8.072], [0.504, 2.255, 7.609], [0.188, 9.851, 14.238], [9.791, 6.793, 10.787], [0.215, 10.23, 7.566], [4.118, 5.962, 9.48], [9.564, 5.928, 5.885], [1.408, 0.656, 9.783], [0.152, 10.073, 5.931], [2.439, 5.127, 11.74], [1.877, 0.747, 12.579], [8.408, 1.641, 5.636], [4.251, 2.934, 7.08], [5.741, 6.997, 7.307], [5.44, 0.765, 9.533], [5.97, 5.375, 7.228], [7.142, 5.053, 6.164], [8.844, 6.618, 13.157], [5.689, 0.572, 5.898], [8.088, 7.968, 6.761], [10.138, 7.206, 8.196], [2.024, 1.396, 11.087], [1.226, 0.898, 16.671], [0.368, 0.618, 13.252], [8.391, 1.663, 7.27], [5.437, 5.051, 9.953], [6.766, 9.087, 8.747], [2.854, 0.858, 5.943], [1.548, 0.157, 5.271], [4.211, 0.313, 5.228], [1.26, 2.82, 11.02], [0.41, 6.659, 9.518], [7.095, 0.329, 18.799], [7.286, 1.216, 12.312], [9.993, 5.565, 18.25], [5.307, 3.482, 10.517], [4.683, 4.481, 6.781], [1.184, 4.419, 11.085], [3.476, 7.372, 10.095], [3.54, 7.405, 11.708], [9.23, 2.347, 9.647], [3.076, 2.492, 6.018], [2.321, 10.103, 16.582], [1.853, 7.44, 9.672], [6.43, 4.784, 8.663], [0.785, 5.064, 9.635], [9.149, 4.119, 7.676], [7.613, 5.127, 16.304], [2.651, 0.53, 7.554], [2.56, 3.218, 15.422], [9.586, 7.378, 6.662], [9.504, 0.503, 5.237], [8.792, 3.213, 5.237], [6.974, 1.133, 5.047], [3.602, 1.616, 11.02], [6.045, 9.573, 6.392], [6.805, 10.182, 12.702], [5.433, 1.809, 6.934], [8.686, 4.574, 6.182], [6.235, 9.517, 11.313], [9.172, 5.644, 11.965], [4.626, 2.131, 9.888], [1.196, 0.878, 8.188], [6.037, 7.09, 13.656], [10.424, 8.464, 5.765], [8.543, 2.78, 20.175], [6.686, 2.775, 18.265], [1.404, 2.766, 20.329], [8.402, 6.784, 18.514], [10.199, 1.368, 22.138], [3.265, 4.086, 19.729], [4.91, 7.95, 20.317], [8.098, 6.692, 16.311], [5.084, 1.47, 18.499], [10.271, 4.27, 19.79], [10.33, 9.204, 19.884], [6.514, 9.22, 19.85], [6.699, 5.147, 23.526], [1.587, 5.228, 19.689], [4.95, 9.099, 23.891], [5.051, 2.729, 20.272], [4.95, 7.731, 22.42], [4.929, 3.173, 13.583], [3.195, 3.897, 21.94], [6.699, 6.615, 22.132], [10.202, 3.896, 21.943], [10.198, 5.146, 23.529], [3.197, 1.367, 22.135], [8.466, 1.756, 18.304], [4.946, 3.85, 23.891], [1.452, 9.096, 23.892], [8.427, 8.252, 20.24], [10.198, 6.615, 22.136], [3.062, 10.406, 18.029], [1.451, 3.849, 23.903], [1.448, 1.038, 23.953], [8.449, 1.042, 23.952], [1.536, 10.449, 20.098], [8.445, 6.294, 23.95], [6.706, 3.894, 21.943], [4.95, 1.04, 23.945], [6.569, 7.88, 18.346], [4.95, 2.481, 22.419], [6.706, 9.144, 21.937], [1.455, 1.428, 18.758], [1.448, 7.73, 22.418], [1.448, 6.292, 23.95], [8.45, 7.733, 22.418], [3.258, 5.082, 15.784], [3.217, 10.205, 15.286], [3.568, 5.015, 17.842], [10.452, 2.876, 18.222], [3.239, 7.711, 18.392], [10.199, 10.393, 23.523], [3.181, 9.152, 19.79], [9.937, 8.144, 18.177], [9.917, 0.315, 18.743], [3.201, 6.616, 22.136], [6.701, 10.396, 23.522], [10.201, 9.145, 21.936], [1.378, 7.944, 20.23], [6.74, 4.122, 19.805], [8.353, 5.403, 20.093], [1.448, 2.483, 22.427], [8.451, 2.485, 22.425], [3.198, 10.392, 23.522], [8.454, 3.85, 23.902], [9.078, 1.418, 16.43], [10.426, 4.588, 12.107], [3.198, 5.145, 23.527], [6.703, 1.367, 22.132], [4.823, 10.425, 19.835], [4.951, 6.292, 23.953], [8.452, 9.099, 23.893], [4.885, 6.614, 18.27], [3.198, 9.144, 21.935], [3.211, 2.447, 18.511], [8.905, 4.139, 16.119], [1.426, 5.535, 16.169], [9.886, 8.399, 12.709], [5.659, 10.271, 13.855], [8.921, 2.352, 11.73], [4.821, 6.703, 16.284], [6.524, 4.714, 15.212], [5.077, 1.427, 16.512], [5.041, 5.252, 19.863], [10.379, 2.072, 13.797], [5.887, 5.03, 13.149], [3.458, 5.906, 13.922], [7.788, 9.403, 16.267], [1.282, 6.757, 17.955], [4.302, 1.472, 14.602], [9.779, 9.855, 16.374], [0.278, 3.21, 15.846], [5.977, 5.902, 11.178], [4.304, 8.714, 9.609], [6.451, 8.197, 15.213], [6.974, 5.237, 17.89], [1.375, 8.801, 16.706], [7.946, 9.232, 13.344]]}, "structure_after_r2SCAN": {"cell_angstrom": [10.5, 10.5, 29.0], "elements": "O Si Si Si O O O Si O O O O O O O Si O O Si Si O O Si O O Si O O Si O Si O Si O Si O O O Si O O O O O Si Si O O O Si O O O O Si O O Si O O O O O Si O Si O Si Si Si O O O O O Hf O Hf O O Hf Hf Hf Hf Hf O O O Hf O O O O Hf O Hf O O O O O O O O O O O O O Hf O Hf Hf O Hf Hf O O O O Hf Hf O O O Hf O O Hf O Hf Hf Hf O O O Hf O O O O Hf O O O O Lu O Ce O O O O O Ce O O Lu Ce Ce Ce O O Ce O O O", "tags": "11101010011010101100010010001110100001111110111101101010100001010011101011112111111121212122222122121222122212212221111121112221112222112212212111111111111111111111111", "positions_angstrom": [[1.192, 7.374, 12.927], [5.657, 9.678, 9.806], [2.575, 6.629, 12.682], [6.634, 8.382, 7.305], [9.915, 0.355, 11.937], [3.826, 2.789, 8.62], [8.026, 4.532, 11.785], [9.465, 2.589, 8.072], [0.504, 2.255, 7.609], [0.161, 9.954, 14.227], [9.802, 6.822, 10.764], [0.215, 10.23, 7.566], [4.107, 5.983, 9.484], [9.564, 5.928, 5.885], [1.408, 0.688, 9.786], [0.152, 10.073, 5.931], [2.428, 5.205, 11.804], [1.854, 0.81, 12.565], [8.408, 1.641, 5.636], [4.251, 2.934, 7.08], [5.741, 6.997, 7.307], [5.459, 0.799, 9.513], [5.97, 5.375, 7.228], [7.142, 5.053, 6.164], [8.809, 6.649, 13.122], [5.689, 0.572, 5.898], [8.088, 7.968, 6.761], [10.138, 7.206, 8.196], [2.034, 1.443, 11.074], [1.203, 1.186, 16.61], [0.348, 0.707, 13.231], [8.391, 1.663, 7.27], [5.439, 5.083, 9.948], [6.766, 9.087, 8.747], [2.854, 0.858, 5.943], [1.548, 0.157, 5.271], [4.211, 0.313, 5.228], [1.317, 2.887, 11.013], [0.433, 6.691, 9.504], [7.14, 0.649, 18.776], [7.234, 1.308, 12.281], [9.978, 5.912, 18.238], [5.292, 3.524, 10.522], [4.683, 4.481, 6.781], [1.208, 4.479, 11.101], [3.483, 7.416, 10.063], [3.532, 7.488, 11.675], [9.25, 2.371, 9.649], [3.076, 2.492, 6.018], [2.277, 10.384, 16.538], [1.863, 7.486, 9.638], [6.43, 4.784, 8.663], [0.825, 5.104, 9.643], [9.149, 4.119, 7.676], [7.643, 5.468, 16.292], [2.651, 0.53, 7.554], [2.489, 3.462, 15.395], [9.586, 7.378, 6.662], [9.504, 0.503, 5.237], [8.792, 3.213, 5.237], [6.974, 1.133, 5.047], [3.62, 1.625, 11.021], [6.045, 9.573, 6.392], [6.779, 10.272, 12.675], [5.433, 1.809, 6.934], [8.686, 4.574, 6.182], [6.225, 9.569, 11.302], [9.175, 5.693, 11.92], [4.642, 2.158, 9.889], [1.196, 0.878, 8.188], [5.99, 7.365, 13.64], [10.424, 8.464, 5.765], [8.553, 3.128, 20.123], [6.689, 3.104, 18.223], [1.392, 3.092, 20.284], [8.388, 7.118, 18.516], [10.192, 1.721, 22.098], [3.282, 4.386, 19.689], [4.901, 8.289, 20.277], [8.102, 7.04, 16.295], [5.098, 1.802, 18.451], [10.289, 4.604, 19.745], [10.317, 9.547, 19.851], [6.507, 9.556, 19.806], [6.692, 5.5, 23.486], [1.62, 5.538, 19.586], [4.944, 9.452, 23.851], [5.052, 3.061, 20.233], [4.944, 8.084, 22.38], [4.894, 3.468, 13.665], [3.188, 4.249, 21.9], [6.692, 6.967, 22.092], [10.196, 4.249, 21.903], [10.192, 5.498, 23.489], [3.19, 1.72, 22.095], [8.47, 2.098, 18.269], [4.94, 4.202, 23.851], [1.445, 9.448, 23.852], [8.414, 8.585, 20.211], [10.191, 6.968, 22.096], [2.996, 10.675, 17.991], [1.444, 4.201, 23.863], [1.442, 1.391, 23.913], [8.442, 1.395, 23.912], [1.531, 10.778, 20.082], [8.439, 6.646, 23.91], [6.699, 4.247, 21.903], [4.943, 1.393, 23.905], [6.546, 8.21, 18.301], [4.943, 2.834, 22.379], [6.7, 9.497, 21.897], [1.443, 1.731, 18.726], [1.442, 8.083, 22.378], [1.441, 6.645, 23.91], [8.443, 8.085, 22.378], [3.281, 5.304, 15.788], [3.209, 10.446, 15.262], [3.718, 5.225, 17.802], [10.469, 3.211, 18.162], [3.22, 7.976, 18.384], [10.192, 10.745, 23.483], [3.167, 9.461, 19.744], [9.887, 8.501, 18.14], [9.925, 0.665, 18.717], [3.194, 6.969, 22.096], [6.695, 10.748, 23.482], [10.194, 9.497, 21.896], [1.351, 8.278, 20.178], [6.741, 4.457, 19.777], [8.339, 5.748, 20.088], [1.442, 2.836, 22.387], [8.444, 2.838, 22.385], [3.192, 10.744, 23.482], [8.448, 4.203, 23.862], [9.08, 1.759, 16.394], [10.419, 4.627, 12.092], [3.191, 5.497, 23.487], [6.696, 1.719, 22.092], [4.816, 10.742, 19.744], [4.944, 6.645, 23.913], [8.446, 9.451, 23.853], [4.884, 6.921, 18.278], [3.192, 9.496, 21.895], [3.209, 2.726, 18.487], [8.929, 4.484, 16.084], [1.482, 5.796, 16.196], [9.841, 8.47, 12.725], [5.63, 10.4, 13.823], [8.901, 2.423, 11.722], [4.782, 7.04, 16.274], [6.519, 5.052, 15.238], [5.062, 1.684, 16.481], [5.048, 5.593, 19.881], [10.375, 2.162, 13.78], [5.948, 5.313, 13.151], [3.471, 6.115, 13.932], [7.743, 9.755, 16.206], [1.24, 7.122, 17.895], [4.311, 1.695, 14.542], [9.694, 10.134, 16.335], [0.273, 3.425, 15.802], [6.024, 5.993, 11.108], [4.306, 8.754, 9.573], [6.295, 8.468, 15.242], [6.993, 5.563, 17.874], [1.337, 9.082, 16.674], [7.938, 9.36, 13.328]]}, "run_times": ["melt and quench of 2 cells with the learned potential PET-MAD, 64 runs (167 atoms): 2,022 to 11,481 s each on 4 vCPUs (AMD EPYC, Intel Xeon).", "r²SCAN relaxation, 128 runs (167 atoms): 419 to 11,751 s each on 16 vCPUs (AMD EPYC, Intel Xeon).", "HSE06 single point, 4 runs (167 atoms): 603 to 1,278 s each on 16 vCPUs (AMD EPYC, Intel Xeon)."]}